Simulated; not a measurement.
{"formula": "KTl2F8", "space_group": "C2/m", "property": "relaxed structure and formation energy", "method": {"name": "r²SCAN", "program": "our DFT code", "known_error": "On oxides and halides in our tests, it missed measured formation enthalpies by 0.07 eV per atom and volumes by 1% on average. Its competing phases and elements may have used any of our builds. Put on one zero, their energies agreed within 0.13 meV per atom in nine of ten, but about one magnetic run in fifty ended in another state."}, "notes": ["The values with spin–orbit coupling rest on a further run, with no atom moved and the spins started along c. All the others leave it out. In our tests on six compounds, our DFT code and VASP differed by 0.01 eV per atom on average in the coupling's effect on the formation energy.", "The hull is built from a list of measured and predicted phases of these elements, in the same method. Most of those were relaxed by a learned potential and then loosely by DFT, which in a few left the potential's cell as it was.", "Without spin–orbit coupling, which lowers free atoms of Tl, Pb, Bi and Po, the cohesive energy is too high.", "A label such as F1 counts that element's sites, in the structure's order.", "The formation energy is relative to bcc K, hcp Tl and F₂ molecules.", "Our list of phases has no other structure of this formula, so none was compared.", "Where the moments lie on non-metals, the gap in r²SCAN can be far narrower than a hybrid functional's.", "r²SCAN can choose the wrong magnetic order, or give one to a crystal that really has none."], "caution": "Some of these results are doubtful; see the notes after them.", "values": {"formation_energy_eV_per_atom": -2.048, "energy_above_hull_meV_per_atom": 19, "cohesive_energy_eV_per_atom": 3.14, "band_gap_eV": 1.62, "gap_is_direct": false, "least_direct_gap_eV": 1.68, "density_g_per_cm3": 6.47, "volume_Å3_per_atom": 13.99, "magnetic_order": "ferromagnetic", "kind_of_order_is_decided_in_this_method": false, "net_moment_μB_per_formula_unit": 1.0, "formation_energy_with_spin_orbit_eV_per_atom": -2.023, "band_gap_with_spin_orbit_eV": 1.59, "dimensions_of_bonding": 3, "is_polar": false, "nearest_neighbours_Å": {"F–F": 1.94, "Tl–F": 2.15, "K–F": 2.76}, "neighbours": {"K": "12 F at 2.76 to 2.94 Å [KF₁₂ cuboctahedron]", "Tl": "8 F at 2.15 to 2.47 Å", "F1": "2 Tl at 2.19 Å (148° apart) and 1 K at 2.76 Å", "F2": "1 F at 1.94 Å, 2 Tl at 2.47 Å and 1 K at 2.94 Å", "F3": "2 Tl at 2.15 and 2.33 Å (108° apart) and 2 K at 2.88 and 2.90 Å"}, "shortest_distances_of_other_pairs_Å": {"Tl–Tl": 3.62, "K–Tl": 3.97}, "lowest_mixture_of_other_formulas": [{"formula": "KTl2F7", "space_group": "C2/m", "share_of_atoms": 0.909, "formation_energy_eV_per_atom": -2.268, "structure_is_by_analogy": true}, {"formula": "F2", "space_group": "C2/c", "share_of_atoms": 0.091, "formation_energy_eV_per_atom": -0.048, "structure_is_from": "the Materials Project"}], "energy_above_that_mixture_meV_per_atom": 19}, "structure": {"cell": {"a": 6.755, "b": 10.896, "c": 4.203, "beta": 95.71}, "sites": [["K", "2a", 0, 0, 0], ["Tl", "4h", 0, 0.3095, 0.5], ["F", "4g", 0, 0.2534, 0], ["F", "4i", 0.4313, 0, 0.1914], ["F", "8j", 0.1983, 0.1345, 0.5352]], "relaxed_in": "r²SCAN", "before_relaxation": {"source": "a calculated one from the Alexandria database", "space_group": "C2/m", "cell": {"a": 6.857, "b": 11.179, "c": 4.265, "beta": 94.94}, "sites": [["K", "2a", 0, 0, 0], ["Tl", "4h", 0, 0.3107, 0.5], ["F", "4g", 0, 0.2546, 0], ["F", "4i", 0.432, 0, 0.1965], ["F", "8j", 0.1974, 0.1358, 0.5326]]}}, "notes_on_the_results": {"notes": ["DFT reaches this structure both by itself and after a learned potential has taken the relaxation's first steps. No distortion of lower symmetry was looked for, except any that an order of spins or orbitals brings, so the crystal may be unstable against one.", "Through its 8 F, Tl shares edges with 3 Tl, and corners with 2 Tl. That count leaves out K.", "The magnetic order is undecided, since the lowest states are too close to rank with confidence.", "The band gap is indirect, from a point near k = (0.51, 0, −0.45) to the zone-boundary point k = (0, 1, 0.5). Both edges of the gap belong to the minority spin. The least direct gap within one spin lies at a point near k = (0.53, 0, −0.49). Here k is in the reciprocal axes of the conventional cell."]}, "run_times": {"relaxation_and_ground_state": ["The learned potential PET-MAD, first guess at the structure, which DFT may not use (11 atoms): 11 s on 4 vCPUs (AMD EPYC).", "Our DFT code, r²SCAN single point, 16 runs: from 6 s (11 atoms, 45 k-points, spin-polarised, light settings) to 19 s (22 atoms, 3×3×3 k-mesh, spin-polarised, light settings) on 4 vCPUs, summing to 3.5 min.", "Our DFT code, r²SCAN single point, 7 runs (spin-polarised): from 4 s (22 atoms, 24 k-points, light settings) to 22 s (22 atoms, 144 k-points) on 16 vCPUs, summing to 74 s.", "Our DFT code, r²SCAN relaxation, 2 runs (11 atoms, spin-polarised): 7 s (45 k-points, 6 steps) and 28 s (120 k-points, 10 steps) on 16 vCPUs.", "Our DFT code, r²SCAN single point (11 atoms, 45 k-points, spin-polarised, light settings): 59 s on 4 vCPUs (Intel Xeon).", "Our DFT code, r²SCAN single point with band energies, 3 runs (11 atoms, 288 k-points, spin-polarised): from 7 s (bands at 10 k-points) to 24 s (bands at 130 k-points) on 16 vCPUs, summing to 44 s.", "Our DFT code, r²SCAN single point with band energies (11 atoms, 45 k-points, bands at 17 k-points, spin-polarised): 20 s on 4 vCPUs (Intel Xeon).", "Our DFT code, r²SCAN+SOC single point with band energies (11 atoms, 45 k-points, bands at 17 k-points): 5 s on 16 vCPUs (AMD EPYC).", "Together these used 62 vCPU-minutes."]}}